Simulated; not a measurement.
{"formula": "SnSe", "space_group": "Pnma", "property": "Seebeck coefficient against doping and temperature", "of": {"carriers": "holes"}, "method": {"name": "Boltzmann equation at a constant relaxation time, on r²SCAN's bands with spin–orbit coupling and without rVV10", "program": "The DFT code and BoltzTraP2 26.3.1", "known_error": "In our tests on 18 doped crystals with gaps under 1 eV in r²SCAN, it missed 76 measured coefficients by 24 μV/K in the median, and nine in ten by under 100. Our checks add no k-points between the lines that a note describes, so a value can occasionally be off by several times what they show, above all where many bands cross near an edge, as in a supercell."}, "notes": ["Each mass is that of one parabolic band with as many holes and the same conductivity or Seebeck coefficient. Those are of the holes alone, and count the undoped crystal's own among them.", "The values without an axis are for grains of all orientations side by side.", "While one sign of carrier conducts, the coefficient depends on how the relaxation time changes with energy, and not on its length. The second set of values has scattering in proportion to the density of states, which in doped crystals missed measurements by more, nearly always falling short, and sometimes had the wrong sign.", "The highest power factor is sought among the dopings of 10¹⁷ to 10²¹ per cm³ that give the coefficient the carriers' own sign, and leave the Fermi level within 0.5 eV of the gap.", "Doping only moves the Fermi level in the static crystal's bands, which is crude at 10²¹ per cm³. Phonon drag and polarons are left out, and whether the crystal can be so doped or so heated isn't calculated."], "caution": "Some of these results are doubtful; see the notes after them.", "values": {"net_doping_per_cm3": [1e+18, 1e+19, 1e+20, 1e+21], "seebeck_coefficient_microvolt_per_K": {"300 K": [488, 295, 131, 29], "600 K": [596, 400, 213, 67], "900 K": [350, 454, 266, 106]}, "seebeck_coefficient_with_scattering_by_density_of_states_microvolt_per_K": {"300 K": [409, 217, 63, 4], "600 K": [522, 328, 150, 16], "900 K": [61, 379, 202, 39]}, "seebeck_coefficient_by_axis_microvolt_per_K": {"a": {"300 K": [479, 286, 126, 40], "600 K": [592, 396, 212, 94], "900 K": [16, 456, 280, 139]}, "b": {"300 K": [521, 327, 161, 29], "600 K": [622, 425, 233, 65], "900 K": [480, 471, 278, 104]}, "c": {"300 K": [467, 272, 101, 25], "600 K": [566, 370, 184, 57], "900 K": [352, 428, 242, 94]}}, "conductivity_over_relaxation_time_1e18_per_ohm_m_s": {"300 K": [0.083, 0.81, 6.7, 43], "600 K": [0.061, 0.61, 5.6, 39], "900 K": [0.072, 0.5, 4.8, 35]}, "conductivity_over_relaxation_time_by_axis_1e18_per_ohm_m_s": {"a": {"300 K": [0.035, 0.34, 2.7, 16], "600 K": [0.024, 0.24, 2.2, 16], "900 K": [0.04, 0.2, 1.9, 16]}, "b": {"300 K": [0.091, 0.92, 9.0, 77], "600 K": [0.087, 0.87, 8.5, 69], "900 K": [0.1, 0.78, 7.6, 61]}, "c": {"300 K": [0.12, 1.2, 8.4, 36], "600 K": [0.072, 0.71, 6.1, 33], "900 K": [0.073, 0.51, 4.7, 29]}}, "undoped_seebeck_coefficient_microvolt_per_K": {"600 K": -240, "900 K": -228}, "undoped_seebeck_coefficient_with_scattering_by_density_of_states_microvolt_per_K": {"600 K": -574, "900 K": -380}, "undoped_seebeck_coefficient_by_axis_microvolt_per_K": {"a": {"600 K": -577, "900 K": -538}, "b": {"600 K": -92, "900 K": -4}, "c": {"600 K": -198, "900 K": -194}}, "undoped_conductivity_over_relaxation_time_1e18_per_ohm_m_s": {"600 K": 0.0019, "900 K": 0.062}, "undoped_conductivity_over_relaxation_time_by_axis_1e18_per_ohm_m_s": {"a": {"600 K": 0.0013, "900 K": 0.057}, "b": {"600 K": 0.0023, "900 K": 0.069}, "c": {"600 K": 0.0021, "900 K": 0.061}}, "undoped_carriers_of_each_sign_per_cm3": {"600 K": 1.1e+16, "900 K": 4.1e+17}, "fermi_level_below_the_valence_band_top_eV": {"300 K": [-0.08, -0.02, 0.06, 0.27], "600 K": [-0.23, -0.11, 0.02, 0.25], "900 K": [-0.39, -0.23, -0.04, 0.22]}, "conductivity_mass_in_electron_masses": {"300 K": [0.34, 0.35, 0.42, 0.65], "600 K": [0.46, 0.46, 0.5, 0.71], "900 K": [0.56, 0.57, 0.59, 0.8]}, "seebeck_mass_in_electron_masses": {"300 K": [0.96, 0.98, 1.1, 0.97], "600 K": [1.1, 1.1, 1.2, 1.1], "900 K": [1.2, 1.2, 1.2, 1.3]}, "highest_power_factor_over_relaxation_time_1e10_W_per_m_K2_s": {"300 K": 12, "600 K": 28, "900 K": 44}, "doping_at_that_power_factor_per_cm3": {"300 K": 9e+19, "600 K": 2e+20, "900 K": 4e+20}, "seebeck_coefficient_at_that_power_factor_microvolt_per_K": {"300 K": 140, "600 K": 155, "900 K": 159}, "gap_of_these_bands_eV": 0.86}, "structure": {"cell": {"a": 11.528, "b": 4.121, "c": 4.576}, "sites": [["Sn", "4c", 0.1179, 0.25, 0.1161], ["Se", "4c", 0.3536, 0.25, 0.0145]], "relaxed_in": "r²SCAN+rVV10", "starting_structure": "a calculated one from the Materials Project"}, "ground_state": {"method": "r²SCAN+rVV10", "program": "dft", "energy_above_hull_meV_per_atom": 0, "magnetic_order": "none"}, "notes_on_the_results": {"notes": ["The undoped crystal's own electrons and holes change the coefficient by 10 μV/K or more up to 10¹⁸ per cm³ at 900 K, and the second set's often at heavier doping and lower temperature too. Those values hang on the gap, and on giving electrons and holes the same relaxation time. r²SCAN usually makes a gap too narrow. HSE06 gives these bands a gap of 1.01 eV.", "The bands have a gap of 0.86 eV, against a gap of 0.90 eV without spin–orbit coupling.", "Within 0.3 eV of their top, the valence bands have maxima at a point near k = (0, 0, 0.32) (2 valleys), at a point near k = (0, 0, 0.45) (2 valleys, 0.01 eV lower) and at a point near k = (0, 0.29, 0) (2 valleys, 0.23 eV lower). Here k is in the reciprocal axes of the conventional cell. Valleys with a barrier of under 15 meV between them count as one. Where two bands cross, the interpolation can make the crossing look like a valley.", "The sums count the calculated bands' states within 1.2 eV of the band edges, with BoltzTraP2's limit on the Fermi function's argument (fd._FD_XMAX) set to 60. For the second set, our script finds the mean squared velocity at each energy in bins of 0.005 meV, on up to eight randomly shifted k-meshes.", "BoltzTraP2 interpolated the bands from 1,467 k-points that symmetry leaves distinct, and misses further points near the edges by about 4 meV. The crystal's lattice planes lie up to 11.5 Å apart, so each k-point near a band edge was put on a line of 12 across the zone, at right angles to those planes. As a check, the sums were repeated with lines of half as many, and with a Fourier series that is smoother from one line to the next, each time with other random shifts. That changes the given tables of Seebeck coefficients and conductivities by 3% or less, with a coefficient's size taken as at least 86 μV/K and at most 500.", "The undoped values hang on the gap, and the coefficient above all on the assumption that electrons and holes have the same relaxation time. At 600 K they hold only for a perfect crystal, since a real one's defects can outnumber so few carriers. At 300 K so few carriers cross the gap that they aren't given.", "The remaining notes are on the crystal's structure and ground state.", "At its size, the gap in r²SCAN+rVV10 is typically 20 to 40% too narrow, by our tests, and can be under half the real one."]}, "run_times": {"this_property": ["r²SCAN single point, 2 runs (8 atoms): 15 s (48 k-points) and 17 s (192 k-points) on 4 vCPUs (Intel Xeon).", "r²SCAN single point with band energies, 3 runs (8 atoms, 48 k-points): from 15 s (bands at 50 k-points) to 32 s (bands at 84 k-points) on 4 vCPUs (Intel Xeon), summing to 65 s.", "r²SCAN+SOC single point with band energies, 8 runs (8 atoms, 48 k-points): from 45 s (bands at 65 k-points) to 10 min (bands at 243 k-points) on 16 vCPUs, summing to 38 min.", "BoltzTraP2, band interpolation and Boltzmann transport, 3 runs (8 atoms, 8 bands): from 31 s to 58 s (both of those: 1,467 irreducible k-points) on 4 vCPUs (Intel Xeon), summing to 2.2 min.", "BoltzTraP2, band interpolation and search for valleys (8 atoms, 8 bands, 501 irreducible k-points): 15 s on 4 vCPUs (Intel Xeon).", "Together these used 10 vCPU-hours."]}}